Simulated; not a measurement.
{"formula": "FrMnAlF6", "space_group": "Imma", "property": "phonon spectrum", "method": {"name": "harmonic phonons by finite displacements in r²SCAN+U", "program": "Our DFT code for the forces and phonopy 4.13 for the interpolation, with our own scripts for the force constants and sums", "known_error": "In our tests of r²SCAN, 11 of 136 crystals with a measured structure had an imaginary mode, and in 7 crystals whose lowest mode was at 20i to 73i cm⁻¹, VASP's lay within 9 cm⁻¹ of it."}, "notes": ["The force constants are from frozen waves at 5 distinct wavevectors, on a superlattice that is at least 14 Å across.", "The LO–TO splitting is from Born charges and ε∞ found by perturbation theory in our DFT code with PBEsol+U, on the crystal as relaxed in PBEsol+U, with a U of 3.9 eV on Mn, so the longitudinal modes and the highest frequency are less sure than the rest.", "The optical frequencies at Γ are without the shift of the longitudinal modes.", "The zone's boundary is listed only where a wave doubles the cell.", "The dispersion's lines are in the reciprocal axes of the conventional cell, and run from Γ up to the wave that doubles the primitive cell. A point with * is interpolated, which is least sure for the lowest branches, and can make a real mode imaginary. At ζ = 0 the longitudinal modes have their shift for that direction.", "A negative frequency is an imaginary one.", "Wavevectors q are in the reciprocal axes of the conventional cell.", "The vibrations are calculated without spin–orbit coupling, which can shift them with such heavy atoms.", "The remaining notes are on the crystal's structure and ground state.", "Nearly all the compounds of Fr from which the hull is built are copies of like elements' compounds, so a missing competing phase is likelier than usual.", "In our tests on five chlorides and bromides, the gap in r²SCAN with a U was up to 1.5 eV too narrow. We have tested no fluoride, whose gap may be several eV too narrow.", "r²SCAN+U can choose the wrong magnetic order, or give one to a crystal that really has none."], "caution": "Some of these results are doubtful; see the notes after them.", "structure": {"cell": {"a": 7.165, "b": 7.511, "c": 10.328}, "sites": [["Fr", "4e", 0, 0.25, 0.6152], ["Mn", "4a", 0, 0, 0], ["Al", "4c", 0.25, 0.25, 0.25], ["F", "4e", 0, 0.25, 0.2865], ["F", "4e", 0, 0.25, 0.9139], ["F", "16j", 0.2175, 0.0806, 0.1293]], "relaxed_in": "r²SCAN+U (U = 1.7 eV on Mn)", "starting_structure": "a guess, made by putting other elements into another crystal's structure, with its cell estimated from like compounds, by learned potentials and a fit to DFT's volumes"}, "values": {"has_imaginary_modes": true, "most_imaginary_frequency_cm-1": -22, "most_imaginary_at": "q = (0, 0, 1)", "highest_frequency_cm-1": 687, "optical_frequencies_at_gamma_cm-1": [40, 44, 45, 47, 51, 53, 72, 100, 109, 120, 126, 134, 142, 147, 149, 149, 159, 167, 181, 209, 228, 228, 230, 242, 244, 245, 256, 305, 318, 320, 322, 322, 332, 352, 369, 377, 400, 402, 406, 411, 427, 431, 498, 562, 562, 595, 600, 602, 609, 610, 618], "highest_longitudinal_frequency_at_gamma_cm-1": 675, "frequencies_at_zone_boundary_cm-1": {"q = (0, 0, 1)": [-22, 31, 35, 40, 42, 43, 46, 70, 88, 97, 99, 103, 110, 119, 126, 131, 145, 159, 162, 186, 196, 203, 209, 212, 215, 228, 246, 258, 266, 283, 309, 316, 323, 326, 336, 349, 355, 362, 377, 382, 395, 400, 421, 423, 433, 444, 557, 571, 587, 590, 599, 623, 647, 682], "q = (0, 1/2, 1/2)": [27, 30, 38, 39, 44, 50, 64, 68, 70, 88, 91, 107, 120, 120, 138, 140, 141, 154, 166, 167, 174, 205, 210, 213, 234, 234, 243, 251, 270, 275, 276, 309, 317, 323, 323, 342, 357, 360, 390, 398, 404, 406, 412, 434, 441, 478, 560, 564, 588, 597, 603, 610, 621, 687], "q = (1/2, 1/2, 0)": [28, 28, 37, 37, 42, 42, 46, 46, 96, 96, 105, 105, 125, 125, 140, 140, 153, 153, 157, 157, 184, 184, 215, 215, 237, 237, 255, 255, 275, 275, 297, 297, 310, 310, 330, 330, 382, 382, 392, 392, 418, 418, 439, 439, 454, 454, 492, 492, 610, 610, 632, 632, 646, 646], "q = (1/2, 0, 1/2)": [34, 35, 36, 39, 40, 52, 57, 59, 69, 84, 103, 111, 113, 118, 126, 137, 155, 157, 162, 177, 178, 186, 208, 214, 216, 240, 243, 264, 277, 297, 298, 300, 312, 324, 335, 339, 359, 384, 389, 398, 401, 417, 429, 447, 456, 464, 488, 493, 604, 611, 623, 636, 646, 654]}, "dispersion_cm-1": {"(ζ, 0, 0)": {"ζ = 0": [0, 0, 0, 40, 44, 45, 51, 53, 66, 72, 100, 109, 120, 126, 134, 142, 147, 149, 149, 159, 181, 181, 209, 228, 228, 230, 242, 244, 248, 256, 305, 318, 320, 322, 332, 342, 352, 369, 400, 402, 406, 411, 427, 431, 441, 498, 561, 562, 600, 602, 609, 610, 618, 641], "ζ = 1/2*": [33, 34, 39, 39, 42, 48, 60, 73, 73, 81, 87, 101, 110, 125, 129, 140, 152, 155, 165, 179, 194, 197, 197, 199, 215, 241, 242, 252, 288, 295, 301, 308, 309, 325, 330, 338, 362, 385, 388, 395, 409, 413, 418, 445, 466, 469, 481, 510, 595, 596, 629, 643, 645, 655], "ζ = 1": [-22, 31, 35, 40, 42, 43, 46, 70, 88, 97, 99, 103, 110, 119, 126, 131, 145, 159, 162, 186, 196, 203, 209, 212, 215, 228, 246, 258, 266, 283, 309, 316, 323, 326, 336, 349, 355, 362, 377, 382, 395, 400, 421, 423, 433, 444, 557, 571, 587, 590, 599, 623, 647, 682]}, "(0, ζ, 0)": {"ζ = 0": [0, 0, 0, 40, 44, 45, 47, 51, 62, 72, 100, 109, 125, 126, 134, 142, 147, 149, 149, 167, 181, 181, 215, 228, 228, 230, 242, 244, 245, 258, 305, 318, 320, 322, 322, 332, 352, 369, 377, 402, 406, 411, 425, 427, 439, 498, 561, 562, 595, 602, 609, 610, 618, 670], "ζ = 1/2*": [25, 29, 38, 40, 43, 49, 66, 73, 79, 85, 98, 99, 108, 123, 131, 139, 144, 152, 165, 169, 190, 201, 211, 211, 218, 243, 252, 253, 265, 266, 278, 307, 318, 322, 323, 342, 358, 366, 387, 393, 406, 417, 418, 436, 436, 457, 557, 564, 593, 599, 603, 620, 640, 664], "ζ = 1": [-22, 31, 35, 40, 42, 43, 46, 70, 88, 97, 99, 103, 110, 119, 126, 131, 145, 159, 162, 186, 196, 203, 209, 212, 215, 228, 246, 258, 266, 283, 309, 316, 323, 326, 336, 349, 355, 362, 377, 382, 395, 400, 421, 423, 433, 444, 557, 571, 587, 590, 599, 623, 647, 682]}, "(0, 0, ζ)": {"ζ = 0": [0, 0, 0, 40, 44, 45, 47, 53, 63, 72, 100, 109, 120, 126, 134, 142, 147, 149, 149, 159, 167, 209, 211, 228, 228, 230, 242, 245, 246, 256, 316, 318, 320, 322, 332, 345, 352, 369, 377, 400, 402, 406, 412, 427, 431, 498, 562, 564, 595, 600, 609, 610, 618, 675], "ζ = 1/2*": [23, 29, 39, 40, 43, 45, 46, 67, 75, 90, 94, 99, 109, 126, 129, 131, 140, 155, 157, 172, 193, 210, 212, 216, 217, 219, 252, 253, 256, 266, 316, 318, 320, 323, 336, 344, 359, 366, 367, 390, 400, 406, 419, 425, 436, 461, 557, 570, 593, 600, 603, 621, 628, 678], "ζ = 1": [-22, 31, 35, 40, 42, 43, 46, 70, 88, 97, 99, 103, 110, 119, 126, 131, 145, 159, 162, 186, 196, 203, 209, 212, 215, 228, 246, 258, 266, 283, 309, 316, 323, 326, 336, 349, 355, 362, 377, 382, 395, 400, 421, 423, 433, 444, 557, 571, 587, 590, 599, 623, 647, 682]}}, "density_of_states": {"bin_width_cm-1": 40, "percent_of_modes": [7, 10, 8, 10, 6, 8, 7, 6, 7, 6, 8, 3, 2, 2, 2, 6, 3, 0], "percent_imaginary": "<0.1"}, "mean_frequency_cm-1": null, "zero_point_energy_meV_per_atom": null, "vibrational_entropy_J_per_K_mol_atoms": null, "isochoric_heat_capacity_J_per_K_mol_atoms": null}, "ground_state": {"method": "r²SCAN+U", "program": "our DFT code", "energy_above_hull_meV_per_atom": 0, "magnetic_order": "antiferromagnetic"}, "notes_on_the_results": {"notes": ["There are imaginary modes at 1 of the 5 wavevectors that were calculated. The lowest calculated mode is 22i cm⁻¹ at the zone-boundary point q = (0, 0, 1). It has 70% of its kinetic energy on F, 15% on Fr and 15% on Mn. F moves furthest. So the crystal would probably distort at 0 K, unless zero-point motion prevents it. Heat can make such a structure stable, which harmonic phonons can't show.", "The sums over the modes don't count as values, since they need every mode to be real. With every imaginary mode taken as a real one of the same size, the sums over the zone give a mean frequency of 277 cm⁻¹, a zero-point energy of 51.6 meV per atom, and at 298 K an entropy of 27.5 and a heat capacity of 20.8 J/(K·mol of atoms). The lowest gap in the spectrum runs from 571 to 587 cm⁻¹.", "The forces are those of its calculated antiferromagnetic order at 0 K."]}, "run_times": {"this_property": ["Our DFT code, r²SCAN+U single point, 77 runs (spin-polarised): from 33 s (18 atoms, 4×4×4 k-mesh) to 7.5 min (36 atoms, 32 k-points) on 16 vCPUs, summing to 2.9 h.", "Our DFT code, PBEsol+U single point (18 atoms, 45 k-points, spin-polarised): 32 s on 4 vCPUs (Intel Xeon).", "Our DFT code, PBEsol+U single point (18 atoms, 144 k-points, spin-polarised): 26 s on 16 vCPUs (Intel Xeon).", "Our DFT code, PBEsol+U relaxation (18 atoms, 45 k-points, spin-polarised, 6 steps): 54 s on 16 vCPUs (Intel Xeon).", "Our DFT code, PBEsol+U single point with band energies, 2 runs (18 atoms, 144 k-points, spin-polarised): 14 s (bands at 79 k-points) and 38 s (bands at 42 k-points) on 16 vCPUs.", "Our DFT code, PBEsol+U DFPT permittivity and Born charges with their ground state (18 atoms, 45 k-points, spin-polarised): 3.3 min on 16 vCPUs (Intel Xeon).", "phonopy, phonon spectrum and thermal properties from given force constants (18 atoms): 6 s on 4 vCPUs (AMD EPYC).", "phonopy, phonon density of states from given force constants (18 atoms): 3 s on 4 vCPUs (AMD EPYC).", "phonopy, phonon dispersion from given force constants (18 atoms): 2 s on 4 vCPUs (AMD EPYC).", "Together these used 49 vCPU-hours."]}}